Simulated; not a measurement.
{"series": "The resistance that guests add to the Σ9 (221)[1-10] symmetric tilt boundary of Cu (fcc)", "what_changes": "the guest", "about": "These values are gathered from the members' own records, and the series may have further members that aren't given here. A pair of members is compared in the methods that have both. The methods disagree on it if two put it in opposite orders, each by more than any stated margin, and it's otherwise too close to tell if one is within that margin. Signs are counted likewise. A percentage is null where the mean size is within the margin. Agreement between methods doesn't show that they're right.", "quantities": [{"quantity": "the added specific resistance at 1.3 guests per nm², in fΩ m²", "methods_and_checks": [{"for": ["Ag", "Al", "B", "C", "Cl", "F", "H", "Mg", "N", "Ni", "O", "P", "Ru", "S", "Sc", "Si", "Ta", "Ti", "W", "Zn"], "about": "Landauer transmission from plane-wave DFT, in r²SCAN, PBEsol and LAK (the meta-GGA of Lebeda, Aschebrock and Kümmel), across one flat, ordered boundary that r²SCAN relaxed from potentials' proposals. The resistance leaves out the perfect crystals' ballistic one. We found no usable measurement of what a known amount of an impurity adds to a boundary's resistance. On elemental metals' clean boundaries this method missed its lab check, as in earlier studies, since real polycrystals resisted up to several times as much. The guests are an ordered array, relaxed from the lowest site that a dilute search found."}, {"for": ["Co", "Mn", "Mo"], "about": "The resistance leaves out the perfect crystals' ballistic one. We found no usable measurement of what a known amount of an impurity adds to a boundary's resistance. On elemental metals' clean boundaries this method missed its lab check, as in earlier studies, since real polycrystals resisted up to several times as much. The guests are an ordered array, relaxed from the lowest site that a dilute search found."}], "members": [{"member": "Ag", "note": "The clean boundary has 0.248 fΩ m² in r²SCAN. In LAK this cell or the clean one lacks the second, refined self-consistent run, so their difference is less sure.", "r²SCAN": 0.006, "PBEsol": 0.006, "LAK": 0.007}, {"member": "Al", "note": "The clean boundary has 0.25 fΩ m² in r²SCAN. In r²SCAN the guest hardly binds to this boundary, if at all, so it wouldn't gather there. Its site lies 1.5 Å from the plane. In r²SCAN and PBEsol and LAK this cell or the clean one lacks the second, refined self-consistent run, so their difference is less sure.", "r²SCAN": 0.005, "PBEsol": 0.003, "LAK": 0.008}, {"member": "B", "note": "The clean boundary has 0.25 fΩ m² in r²SCAN. In r²SCAN and PBEsol and LAK this cell or the clean one lacks the second, refined self-consistent run, so their difference is less sure.", "r²SCAN": 0.012, "PBEsol": 0.01, "LAK": 0.017}, {"member": "C", "note": "The clean boundary has 0.248 fΩ m² in r²SCAN. In r²SCAN and LAK this cell or the clean one lacks the second, refined self-consistent run, so their difference is less sure.", "r²SCAN": 0.074, "PBEsol": 0.071, "LAK": 0.081}, {"member": "Cl", "note": "The clean boundary has 0.248 fΩ m² in r²SCAN. In r²SCAN and LAK this cell or the clean one lacks the second, refined self-consistent run, so their difference is less sure.", "r²SCAN": 0.194, "PBEsol": 0.184, "LAK": 0.2}, {"member": "Co", "r²SCAN": 0.028, "PBEsol": 0.119, "LDA": 0.111}, {"member": "F", "note": "The clean boundary has 0.248 fΩ m² in r²SCAN.", "r²SCAN": 0.134, "PBEsol": 0.132, "LAK": 0.138}, {"member": "H", "note": "The clean boundary has 0.248 fΩ m² in r²SCAN. In r²SCAN this cell or the clean one lacks the second, refined self-consistent run, so their difference is less sure.", "r²SCAN": 0.02, "PBEsol": 0.016, "LAK": 0.023}, {"member": "Mg", "note": "The clean boundary has 0.25 fΩ m² in r²SCAN. In r²SCAN and PBEsol and LAK this cell or the clean one lacks the second, refined self-consistent run, so their difference is less sure.", "r²SCAN": -0.009, "PBEsol": -0.009, "LAK": -0.01}, {"member": "Mn", "r²SCAN": 0.014, "PBEsol": 0.034, "LDA": 0.04}, {"member": "Mo", "r²SCAN": 0.273, "PBEsol": 0.313, "LDA": 0.313}, {"member": "N", "note": "The clean boundary has 0.248 fΩ m² in r²SCAN. In r²SCAN and PBEsol and LAK this cell or the clean one lacks the second, refined self-consistent run, so their difference is less sure.", "r²SCAN": 0.154, "PBEsol": 0.15, "LAK": 0.157}, {"member": "Ni", "note": "The clean boundary has 0.25 fΩ m² in r²SCAN. In r²SCAN the guest hardly binds to this boundary, if at all, so it wouldn't gather there. Its site lies 2.9 Å from the plane, inside a grain. In r²SCAN and PBEsol and LAK this cell or the clean one lacks the second, refined self-consistent run, so their difference is less sure.", "r²SCAN": 0.018, "PBEsol": 0.017, "LAK": 0.018}, {"member": "O", "note": "The clean boundary has 0.248 fΩ m² in r²SCAN. In r²SCAN this cell or the clean one lacks the second, refined self-consistent run, so their difference is less sure.", "r²SCAN": 0.12, "PBEsol": 0.12, "LAK": 0.12}, {"member": "P", "note": "The clean boundary has 0.25 fΩ m² in r²SCAN. In r²SCAN and PBEsol and LAK this cell or the clean one lacks the second, refined self-consistent run, so their difference is less sure.", "r²SCAN": 0.078, "PBEsol": 0.07, "LAK": 0.088}, {"member": "Ru", "note": "The clean boundary has 0.25 fΩ m² in r²SCAN. In r²SCAN the guest hardly binds to this boundary, if at all, so it wouldn't gather there. Its site lies 3.4 Å from the plane, inside a grain. In r²SCAN and PBEsol and LAK this cell or the clean one lacks the second, refined self-consistent run, so their difference is less sure.", "r²SCAN": 0.173, "PBEsol": 0.176, "LAK": 0.17}, {"member": "S", "note": "The clean boundary has 0.248 fΩ m² in r²SCAN. In LAK this cell or the clean one lacks the second, refined self-consistent run, so their difference is less sure.", "r²SCAN": 0.147, "PBEsol": 0.135, "LAK": 0.158}, {"member": "Sc", "note": "The clean boundary has 0.25 fΩ m² in r²SCAN. In r²SCAN and PBEsol and LAK this cell or the clean one lacks the second, refined self-consistent run, so their difference is less sure.", "r²SCAN": 0.065, "PBEsol": 0.067, "LAK": 0.066}, {"member": "Si", "note": "The clean boundary has 0.25 fΩ m² in r²SCAN. In r²SCAN and PBEsol and LAK this cell or the clean one lacks the second, refined self-consistent run, so their difference is less sure.", "r²SCAN": 0.014, "PBEsol": 0.01, "LAK": 0.021}, {"member": "Ta", "note": "The clean boundary has 0.25 fΩ m² in r²SCAN. In r²SCAN and PBEsol and LAK this cell or the clean one lacks the second, refined self-consistent run, so their difference is less sure.", "r²SCAN": 0.22, "PBEsol": 0.222, "LAK": 0.217}, {"member": "Ti", "note": "The clean boundary has 0.25 fΩ m² in r²SCAN. In r²SCAN and PBEsol and LAK this cell or the clean one lacks the second, refined self-consistent run, so their difference is less sure.", "r²SCAN": 0.151, "PBEsol": 0.156, "LAK": 0.149}, {"member": "W", "note": "The clean boundary has 0.25 fΩ m² in r²SCAN. In r²SCAN and PBEsol and LAK this cell or the clean one lacks the second, refined self-consistent run, so their difference is less sure.", "r²SCAN": 0.368, "PBEsol": 0.368, "LAK": 0.368}, {"member": "Zn", "note": "The clean boundary has 0.25 fΩ m² in r²SCAN. In r²SCAN and PBEsol and LAK this cell or the clean one lacks the second, refined self-consistent run, so their difference is less sure.", "r²SCAN": -0.006, "PBEsol": -0.007, "LAK": -0.006}], "agreement": {"margin": 0.0075, "PBEsol against r²SCAN": {"on_each_member's_sign": {"agree": 20, "disagree": 0, "too_close_to_tell": 3}, "on_each_pair's_order": {"agree": 226, "disagree": 3, "too_close_to_tell": 24}, "mean_difference": 0.00478, "mean_absolute_difference_as_percent_of_the_mean_size": 9.5, "mean_absolute_difference_in_changes_between_members_as_percent_of_their_mean_size": 14.8}, "LAK against r²SCAN": {"on_each_member's_sign": {"agree": 17, "disagree": 0, "too_close_to_tell": 3}, "on_each_pair's_order": {"agree": 176, "disagree": 0, "too_close_to_tell": 14}, "mean_difference": 0.0026, "mean_absolute_difference_as_percent_of_the_mean_size": 3.6, "mean_absolute_difference_in_changes_between_members_as_percent_of_their_mean_size": 4.3}, "LDA against r²SCAN": {"on_each_member's_sign": {"agree": 3, "disagree": 0}, "on_each_pair's_order": {"agree": 3, "disagree": 0}, "mean_difference": 0.0497, "mean_absolute_difference_as_percent_of_the_mean_size": 47.3, "mean_absolute_difference_in_changes_between_members_as_percent_of_their_mean_size": 22.0}}}, {"quantity": "the added specific resistance at 2.61 guests per nm², in fΩ m²", "methods_and_checks": [{"for": ["Ag", "Al", "B", "C", "Cl", "F", "H", "Mg", "N", "Ni", "O", "P", "Ru", "S", "Sc", "Si", "Ta", "Ti", "W", "Zn"], "about": "Landauer transmission from plane-wave DFT, in r²SCAN, PBEsol and LAK (the meta-GGA of Lebeda, Aschebrock and Kümmel), across one flat, ordered boundary that r²SCAN relaxed from potentials' proposals. The resistance leaves out the perfect crystals' ballistic one. We found no usable measurement of what a known amount of an impurity adds to a boundary's resistance. On elemental metals' clean boundaries this method missed its lab check, as in earlier studies, since real polycrystals resisted up to several times as much. The guests are an ordered array, relaxed from the lowest site that a dilute search found."}, {"for": ["Co", "Mn", "Mo"], "about": "The resistance leaves out the perfect crystals' ballistic one. We found no usable measurement of what a known amount of an impurity adds to a boundary's resistance. On elemental metals' clean boundaries this method missed its lab check, as in earlier studies, since real polycrystals resisted up to several times as much. The guests are an ordered array, relaxed from the lowest site that a dilute search found."}], "members": [{"member": "Ag", "note": "The clean boundary has 0.248 fΩ m² in r²SCAN.", "r²SCAN": 0.012, "PBEsol": 0.011, "LAK": 0.013}, {"member": "Al", "note": "The clean boundary has 0.25 fΩ m² in r²SCAN. In r²SCAN the guest hardly binds to this boundary, if at all, so it wouldn't gather there. Its site lies 1.5 Å from the plane. In r²SCAN and PBEsol and LAK this cell or the clean one lacks the second, refined self-consistent run, so their difference is less sure.", "r²SCAN": 0.025, "PBEsol": 0.023, "LAK": 0.03}, {"member": "B", "note": "The clean boundary has 0.25 fΩ m² in r²SCAN. In r²SCAN and PBEsol and LAK this cell or the clean one lacks the second, refined self-consistent run, so their difference is less sure.", "r²SCAN": 0.01, "PBEsol": 0.007, "LAK": 0.018}, {"member": "C", "note": "The clean boundary has 0.248 fΩ m² in r²SCAN.", "r²SCAN": 0.158, "PBEsol": 0.149, "LAK": 0.172}, {"member": "Cl", "note": "The clean boundary has 0.248 fΩ m² in r²SCAN.", "r²SCAN": 0.377, "PBEsol": 0.354, "LAK": 0.391}, {"member": "Co", "r²SCAN": 0.056, "PBEsol": 0.243, "LDA": 0.22}, {"member": "F", "note": "The clean boundary has 0.248 fΩ m² in r²SCAN.", "r²SCAN": 0.264, "PBEsol": 0.254, "LAK": 0.271}, {"member": "H", "note": "The clean boundary has 0.248 fΩ m² in r²SCAN.", "r²SCAN": 0.038, "PBEsol": 0.029, "LAK": 0.045}, {"member": "Mg", "note": "The clean boundary has 0.25 fΩ m² in r²SCAN. In r²SCAN and PBEsol and LAK this cell or the clean one lacks the second, refined self-consistent run, so their difference is less sure.", "r²SCAN": -0.016, "PBEsol": -0.015, "LAK": -0.017}, {"member": "Mn", "r²SCAN": 0.029, "PBEsol": 0.07, "LDA": 0.084}, {"member": "Mo", "r²SCAN": 0.718, "PBEsol": 0.757, "LDA": 0.76}, {"member": "N", "note": "The clean boundary has 0.248 fΩ m² in r²SCAN.", "r²SCAN": 0.371, "PBEsol": 0.36, "LAK": 0.378}, {"member": "Ni", "note": "The clean boundary has 0.25 fΩ m² in r²SCAN. In r²SCAN the guest hardly binds to this boundary, if at all, so it wouldn't gather there. Its site lies 2.9 Å from the plane, inside a grain. In r²SCAN and PBEsol and LAK this cell or the clean one lacks the second, refined self-consistent run, so their difference is less sure.", "r²SCAN": 0.048, "PBEsol": 0.047, "LAK": 0.049}, {"member": "O", "note": "The clean boundary has 0.248 fΩ m² in r²SCAN.", "r²SCAN": 0.276, "PBEsol": 0.27, "LAK": 0.278}, {"member": "P", "note": "The clean boundary has 0.25 fΩ m² in r²SCAN. In r²SCAN and PBEsol and LAK this cell or the clean one lacks the second, refined self-consistent run, so their difference is less sure.", "r²SCAN": 0.158, "PBEsol": 0.141, "LAK": 0.178}, {"member": "Ru", "note": "The clean boundary has 0.25 fΩ m² in r²SCAN. In r²SCAN the guest hardly binds to this boundary, if at all, so it wouldn't gather there. Its site lies 3.4 Å from the plane, inside a grain. In r²SCAN and PBEsol and LAK this cell or the clean one lacks the second, refined self-consistent run, so their difference is less sure.", "r²SCAN": 0.358, "PBEsol": 0.364, "LAK": 0.35}, {"member": "S", "note": "The clean boundary has 0.248 fΩ m² in r²SCAN.", "r²SCAN": 0.264, "PBEsol": 0.239, "LAK": 0.284}, {"member": "Sc", "note": "The clean boundary has 0.25 fΩ m² in r²SCAN. From its start at the searched site the grains slid by 0.3 Å, and neighbours' distances changed by up to 0.7 Å. So the boundary has changed its form, and the added resistance includes that. In r²SCAN and PBEsol and LAK this cell or the clean one lacks the second, refined self-consistent run, so their difference is less sure.", "r²SCAN": 0.119, "PBEsol": 0.124, "LAK": 0.121}, {"member": "Si", "note": "The clean boundary has 0.25 fΩ m² in r²SCAN. In r²SCAN and PBEsol and LAK this cell or the clean one lacks the second, refined self-consistent run, so their difference is less sure.", "r²SCAN": 0.042, "PBEsol": 0.034, "LAK": 0.053}, {"member": "Ta", "note": "The clean boundary has 0.25 fΩ m² in r²SCAN. In r²SCAN and PBEsol and LAK this cell or the clean one lacks the second, refined self-consistent run, so their difference is less sure.", "r²SCAN": 0.546, "PBEsol": 0.533, "LAK": 0.546}, {"member": "Ti", "note": "The clean boundary has 0.25 fΩ m² in r²SCAN. In r²SCAN and PBEsol and LAK this cell or the clean one lacks the second, refined self-consistent run, so their difference is less sure.", "r²SCAN": 0.331, "PBEsol": 0.335, "LAK": 0.331}, {"member": "W", "note": "The clean boundary has 0.25 fΩ m² in r²SCAN. In r²SCAN and PBEsol and LAK this cell or the clean one lacks the second, refined self-consistent run, so their difference is less sure.", "r²SCAN": 1.04, "PBEsol": 1.03, "LAK": 1.06}, {"member": "Zn", "note": "The clean boundary has 0.25 fΩ m² in r²SCAN. In r²SCAN and PBEsol and LAK this cell or the clean one lacks the second, refined self-consistent run, so their difference is less sure.", "r²SCAN": -0.001, "PBEsol": -0.001, "LAK": 0.001}], "agreement": {"margin": 0.0075, "PBEsol against r²SCAN": {"on_each_member's_sign": {"agree": 21, "disagree": 0, "too_close_to_tell": 2}, "on_each_pair's_order": {"agree": 236, "disagree": 7, "too_close_to_tell": 10}, "mean_difference": 0.00587, "mean_absolute_difference_as_percent_of_the_mean_size": 8.2, "mean_absolute_difference_in_changes_between_members_as_percent_of_their_mean_size": 11.5}, "LAK against r²SCAN": {"on_each_member's_sign": {"agree": 19, "disagree": 0, "too_close_to_tell": 1}, "on_each_pair's_order": {"agree": 181, "disagree": 0, "too_close_to_tell": 9}, "mean_difference": 0.0066, "mean_absolute_difference_as_percent_of_the_mean_size": 3.4, "mean_absolute_difference_in_changes_between_members_as_percent_of_their_mean_size": 3.4}, "LDA against r²SCAN": {"on_each_member's_sign": {"agree": 3, "disagree": 0}, "on_each_pair's_order": {"agree": 3, "disagree": 0}, "mean_difference": 0.087, "mean_absolute_difference_as_percent_of_the_mean_size": 32.5, "mean_absolute_difference_in_changes_between_members_as_percent_of_their_mean_size": 17.7}}}, {"quantity": "the added specific resistance at 5.21 guests per nm², in fΩ m²", "methods_and_checks": [{"for": ["Ag", "Al", "B", "C", "Cl", "F", "H", "Mg", "Mo", "N", "Ni", "O", "P", "Ru", "S", "Sc", "Si", "Ta", "Ti", "W", "Zn"], "about": "Landauer transmission from plane-wave DFT, in r²SCAN, PBEsol and LAK (the meta-GGA of Lebeda, Aschebrock and Kümmel), across one flat, ordered boundary that r²SCAN relaxed from potentials' proposals. The resistance leaves out the perfect crystals' ballistic one. We found no usable measurement of what a known amount of an impurity adds to a boundary's resistance. On elemental metals' clean boundaries this method missed its lab check, as in earlier studies, since real polycrystals resisted up to several times as much. The guests are an ordered array, relaxed from the lowest site that a dilute search found."}, {"for": ["Co", "Mn"], "about": "The resistance leaves out the perfect crystals' ballistic one. We found no usable measurement of what a known amount of an impurity adds to a boundary's resistance. On elemental metals' clean boundaries this method missed its lab check, as in earlier studies, since real polycrystals resisted up to several times as much. The guests are an ordered array, relaxed from the lowest site that a dilute search found."}], "members": [{"member": "Ag", "note": "The clean boundary has 0.248 fΩ m² in r²SCAN. From its start at the searched site the grains slid by 1.3 Å, and neighbours' distances changed by up to 1.0 Å. So the boundary has changed its form, and the added resistance includes that.", "r²SCAN": -0.026, "PBEsol": -0.028, "LAK": -0.026}, {"member": "Al", "note": "The clean boundary has 0.25 fΩ m² in r²SCAN. In r²SCAN the guest hardly binds to this boundary, if at all, so it wouldn't gather there. Its site lies 1.5 Å from the plane. In r²SCAN and PBEsol and LAK this cell or the clean one lacks the second, refined self-consistent run, so their difference is less sure.", "r²SCAN": 0.065, "PBEsol": 0.058, "LAK": 0.077}, {"member": "B", "note": "The clean boundary has 0.25 fΩ m² in r²SCAN. In r²SCAN and PBEsol and LAK this cell or the clean one lacks the second, refined self-consistent run, so their difference is less sure.", "r²SCAN": 0.063, "PBEsol": 0.061, "LAK": 0.073}, {"member": "C", "note": "The clean boundary has 0.248 fΩ m² in r²SCAN.", "r²SCAN": 0.26, "PBEsol": 0.248, "LAK": 0.276}, {"member": "Cl", "note": "The clean boundary has 0.248 fΩ m² in r²SCAN. From its start at the searched site the grains slid by 1.4 Å, and neighbours' distances changed by up to 1.1 Å. So the boundary has changed its form, and the added resistance includes that.", "r²SCAN": 0.702, "PBEsol": 0.639, "LAK": 0.742}, {"member": "Co", "note": "The clean boundary has 0.248 fΩ m² in r²SCAN. In r²SCAN the guest hardly binds to this boundary, if at all, so it wouldn't gather there. Its site lies 2.9 Å from the plane, inside a grain. What a magnetic guest adds has differed up to tenfold between our functionals, and the main one needn't be the best. Outside MoSi2, our only test of such guests is that leaving out the refined run moved six by about 1% of the clean boundary's resistance, or less.", "r²SCAN": 0.16, "PBEsol": 0.264, "LDA": 0.258}, {"member": "F", "note": "The clean boundary has 0.248 fΩ m² in r²SCAN. From its start at the searched site the grains slid by 1.1 Å, and neighbours' distances changed by up to 1.3 Å. So the boundary has changed its form, and the added resistance includes that.", "r²SCAN": 0.517, "PBEsol": 0.5, "LAK": 0.529}, {"member": "H", "note": "The clean boundary has 0.248 fΩ m² in r²SCAN.", "r²SCAN": 0.134, "PBEsol": 0.114, "LAK": 0.149}, {"member": "Mg", "note": "The clean boundary has 0.25 fΩ m² in r²SCAN. From its start at the searched site the grains slid by 1.3 Å, and neighbours' distances changed by up to 1.0 Å. So the boundary has changed its form, and the added resistance includes that. In r²SCAN and PBEsol and LAK this cell or the clean one lacks the second, refined self-consistent run, so their difference is less sure.", "r²SCAN": -0.079, "PBEsol": -0.079, "LAK": -0.078}, {"member": "Mn", "r²SCAN": 0.094, "PBEsol": 0.138, "LDA": 0.155}, {"member": "Mo", "note": "The clean boundary has 0.25 fΩ m² in r²SCAN. From its start at the searched site the grains slid by 1.3 Å, and neighbours' distances changed by up to 1.0 Å. So the boundary has changed its form, and the added resistance includes that. In r²SCAN and PBEsol and LAK this cell or the clean one lacks the second, refined self-consistent run, so their difference is less sure.", "r²SCAN": 0.737, "PBEsol": 0.719, "LAK": 0.747}, {"member": "N", "note": "The clean boundary has 0.248 fΩ m² in r²SCAN.", "r²SCAN": 0.542, "PBEsol": 0.527, "LAK": 0.55}, {"member": "Ni", "note": "The clean boundary has 0.25 fΩ m² in r²SCAN. In r²SCAN the guest hardly binds to this boundary, if at all, so it wouldn't gather there. Its site lies 2.9 Å from the plane, inside a grain. In r²SCAN and PBEsol and LAK this cell or the clean one lacks the second, refined self-consistent run, so their difference is less sure.", "r²SCAN": 0.065, "PBEsol": 0.065, "LAK": 0.065}, {"member": "O", "note": "The clean boundary has 0.248 fΩ m² in r²SCAN.", "r²SCAN": 0.561, "PBEsol": 0.544, "LAK": 0.569}, {"member": "P", "note": "The clean boundary has 0.25 fΩ m² in r²SCAN. In r²SCAN and PBEsol and LAK this cell or the clean one lacks the second, refined self-consistent run, so their difference is less sure.", "r²SCAN": 0.301, "PBEsol": 0.263, "LAK": 0.34}, {"member": "Ru", "note": "The clean boundary has 0.25 fΩ m² in r²SCAN. In r²SCAN the guest hardly binds to this boundary, if at all, so it wouldn't gather there. Its site lies 3.4 Å from the plane, inside a grain. In r²SCAN and PBEsol and LAK this cell or the clean one lacks the second, refined self-consistent run, so their difference is less sure.", "r²SCAN": 0.365, "PBEsol": 0.364, "LAK": 0.37}, {"member": "S", "note": "The clean boundary has 0.248 fΩ m² in r²SCAN.", "r²SCAN": 0.516, "PBEsol": 0.467, "LAK": 0.563}, {"member": "Sc", "note": "The clean boundary has 0.25 fΩ m² in r²SCAN. From its start at the searched site the grains slid by 1.4 Å, and neighbours' distances changed by up to 1.0 Å. So the boundary has changed its form, and the added resistance includes that. In r²SCAN and PBEsol and LAK this cell or the clean one lacks the second, refined self-consistent run, so their difference is less sure.", "r²SCAN": 0.255, "PBEsol": 0.239, "LAK": 0.27}, {"member": "Si", "note": "The clean boundary has 0.25 fΩ m² in r²SCAN. In r²SCAN and PBEsol and LAK this cell or the clean one lacks the second, refined self-consistent run, so their difference is less sure.", "r²SCAN": 0.118, "PBEsol": 0.098, "LAK": 0.139}, {"member": "Ta", "note": "The clean boundary has 0.25 fΩ m² in r²SCAN. From its start at the searched site the grains slid by 1.3 Å, and neighbours' distances changed by up to 1.0 Å. So the boundary has changed its form, and the added resistance includes that. In r²SCAN and PBEsol and LAK this cell or the clean one lacks the second, refined self-consistent run, so their difference is less sure.", "r²SCAN": 0.464, "PBEsol": 0.473, "LAK": 0.452}, {"member": "Ti", "note": "The clean boundary has 0.25 fΩ m² in r²SCAN. From its start at the searched site the grains slid by 1.4 Å, and neighbours' distances changed by up to 1.0 Å. So the boundary has changed its form, and the added resistance includes that. In r²SCAN and PBEsol and LAK this cell or the clean one lacks the second, refined self-consistent run, so their difference is less sure.", "r²SCAN": 0.311, "PBEsol": 0.313, "LAK": 0.321}, {"member": "W", "note": "The clean boundary has 0.25 fΩ m² in r²SCAN. In r²SCAN and PBEsol and LAK this cell or the clean one lacks the second, refined self-consistent run, so their difference is less sure.", "r²SCAN": 0.867, "PBEsol": 0.879, "LAK": 0.856}, {"member": "Zn", "note": "The clean boundary has 0.25 fΩ m² in r²SCAN. In r²SCAN and PBEsol and LAK this cell or the clean one lacks the second, refined self-consistent run, so their difference is less sure.", "r²SCAN": 0.017, "PBEsol": 0.015, "LAK": 0.022}], "agreement": {"margin": 0.0075, "PBEsol against r²SCAN": {"on_each_member's_sign": {"agree": 23, "disagree": 0}, "on_each_pair's_order": {"agree": 242, "disagree": 4, "too_close_to_tell": 7}, "mean_difference": -0.00557, "mean_absolute_difference_as_percent_of_the_mean_size": 6.5, "mean_absolute_difference_in_changes_between_members_as_percent_of_their_mean_size": 10.2}, "LAK against r²SCAN": {"on_each_member's_sign": {"agree": 21, "disagree": 0}, "on_each_pair's_order": {"agree": 201, "disagree": 2, "too_close_to_tell": 7}, "mean_difference": 0.012, "mean_absolute_difference_as_percent_of_the_mean_size": 4.3, "mean_absolute_difference_in_changes_between_members_as_percent_of_their_mean_size": 5.1}, "LDA against r²SCAN": {"on_each_member's_sign": {"agree": 2, "disagree": 0}, "on_each_pair's_order": {"agree": 1, "disagree": 0}, "mean_difference": 0.0795, "mean_absolute_difference_as_percent_of_the_mean_size": 62.6, "mean_absolute_difference_in_changes_between_members_as_percent_of_their_mean_size": 56.1}}}]}